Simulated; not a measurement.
{"series": "Loss of NMe2 from MH(NMe2)2 as a radical, in the gas", "what_changes": "the central atom, M", "about": "These values are gathered from the members' own records, and the series may have further members that aren't given here. A pair of members is compared in the methods that have both. The methods disagree on it if two put it in opposite orders, each by more than any stated margin, and it's otherwise too close to tell if one is within that margin. Signs are counted likewise. A percentage is null where the mean size is within the margin. Agreement between methods doesn't show that they're right.", "quantities": [{"quantity": "the reaction's enthalpy at 298 K, in kJ/mol", "methods_and_checks": ["Single points, in Gaussian bases, on PBE0-D3(BJ) structures, with shared vibrational and spin–orbit terms. CCSD(T) is in a triple-zeta basis, with MP2's correction to quadruple zeta. A member may never have been made. The check that follows covers only the members that are marked as within it. On 36 measured main-group bond enthalpies (nearly all to H, halogens or alkyls, and none of them to Ga or In), ωB97M-V is off by a mean of 10 kJ/mol (3.1%), and passes the marks that were set beforehand."], "members": [{"member": "BH(NMe2)2", "ωB97M-V": 475.0, "PBE0-D3(BJ)": 453.2, "r²SCAN-D4": 432.2, "ωB97M(2)": 474.5, "CCSD(T)": 468.7}, {"member": "AlH(NMe2)2", "ωB97M-V": 390.7, "PBE0-D3(BJ)": 360.0, "r²SCAN-D4": 350.2, "ωB97M(2)": 387.5, "CCSD(T)": 386.0}, {"member": "GaH(NMe2)2", "ωB97M-V": 312.1, "PBE0-D3(BJ)": 298.4, "r²SCAN-D4": 285.5, "ωB97M(2)": 320.7, "CCSD(T)": 323.4}, {"member": "InH(NMe2)2", "ωB97M-V": 245.9, "PBE0-D3(BJ)": 229.2, "r²SCAN-D4": 214.2, "ωB97M(2)": 251.3, "CCSD(T)": 250.8}], "agreement": {"margin": 4.0, "all methods": {"on_each_member's_sign": {"agree": 4, "disagree": 0}, "on_each_pair's_order": {"agree": 6, "disagree": 0}}, "PBE0-D3(BJ) against ωB97M-V": {"on_each_member's_sign": {"agree": 4, "disagree": 0}, "on_each_pair's_order": {"agree": 6, "disagree": 0}, "mean_difference": -20.7, "mean_absolute_difference_as_percent_of_the_mean_size": 5.8, "mean_absolute_difference_in_changes_between_members_as_percent_of_their_mean_size": 7.3}, "r²SCAN-D4 against ωB97M-V": {"on_each_member's_sign": {"agree": 4, "disagree": 0}, "on_each_pair's_order": {"agree": 6, "disagree": 0}, "mean_difference": -35.4, "mean_absolute_difference_as_percent_of_the_mean_size": 9.9, "mean_absolute_difference_in_changes_between_members_as_percent_of_their_mean_size": 7.5}, "ωB97M(2) against ωB97M-V": {"on_each_member's_sign": {"agree": 4, "disagree": 0}, "on_each_pair's_order": {"agree": 6, "disagree": 0}, "mean_difference": 2.57, "mean_absolute_difference_as_percent_of_the_mean_size": 1.2, "mean_absolute_difference_in_changes_between_members_as_percent_of_their_mean_size": 5.4}, "CCSD(T) against ωB97M-V": {"on_each_member's_sign": {"agree": 4, "disagree": 0}, "on_each_pair's_order": {"agree": 6, "disagree": 0}, "mean_difference": 1.3, "mean_absolute_difference_as_percent_of_the_mean_size": 1.9, "mean_absolute_difference_in_changes_between_members_as_percent_of_their_mean_size": 8.1}}}, {"quantity": "the length of the bond that breaks, in Å", "methods_and_checks": ["Relaxed in PBE0-D3(BJ), in the DFT code. On 33 measured gas-phase bond lengths, PBE0-D3(BJ) is off by a mean of 0.009 Å (0.5%), and passes the marks that were set beforehand."], "members": [{"member": "BH(NMe2)2", "PBE0-D3(BJ)": 1.416}, {"member": "AlH(NMe2)2", "PBE0-D3(BJ)": 1.777}, {"member": "GaH(NMe2)2", "PBE0-D3(BJ)": 1.815}, {"member": "InH(NMe2)2", "PBE0-D3(BJ)": 2.018}]}]}